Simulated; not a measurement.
{"formula": "HoNiGe2", "space_group": "Cmcm", "property": "relaxed structure and formation energy", "method": {"name": "r²SCAN", "program": "our DFT code", "known_error": "On compounds of trivalent lanthanides with 4f in the core in our tests, it missed measured volumes by 1.5% and five formation enthalpies by 0.1 eV per atom on average. Its competing phases and elements may have used one too. Put on one zero, their energies agreed within 0.13 meV per atom in nine of ten, but about one magnetic run in fifty ended in another state."}, "notes": ["A learned potential took the relaxation's first steps, and DFT finished it. No distortion of lower symmetry was looked for, except any that an order of spins or orbitals brings, so the crystal may be unstable against one.", "The hull is built from a list of measured and predicted phases of these elements, in the same method. Most of those were relaxed by a learned potential and then loosely by DFT, which in a few left the potential's cell as it was.", "The states at the Fermi level are averaged over about 0.1 eV.", "A label such as Ge1 counts that element's sites, in the structure's order.", "The formation energy is relative to hcp Ho (taken without spin, though weak 5d moments would lower it by about 20 meV per atom), ferromagnetic fcc Ni and diamond Ge.", "Ho is calculated as trivalent, with its 4f electrons held in the core, so their moment and levels are left out. Its PAW file is pslibrary's, regenerated with an added f projector that was set by agreement with VASP.", "Holding 4f in the core leaves false steps in formation energy from one lanthanide to the next. The energy above the hull mostly cancels these steps. A frozen 4f shell overstates the lanthanides' contraction. In our r²SCAN tests against measured cells, insulators' volumes were typically 2% too large with Pr or Nd and 1 to 2% too small with Dy to Tm, against 0.5% too large with Y, La or Lu."], "values": {"formation_energy_eV_per_atom": -0.738, "energy_above_hull_meV_per_atom": 0, "band_gap_eV": 0.0, "states_at_fermi_level_per_eV_per_atom": 0.37, "unenhanced_sommerfeld_coefficient_mJ_per_K2_per_mol_of_atoms": 0.88, "density_g_per_cm3": 8.84, "volume_Å3_per_atom": 17.31, "magnetic_order_without_4f_moments": "none", "dimensions_of_bonding": 3, "is_polar": false, "nearest_neighbours_Å": {"Ni–Ge": 2.27, "Ho–Ge": 3.09}, "neighbours": {"Ho": "10 Ge at 3.09 to 3.21 Å and 4 Ni at 3.11 Å", "Ni": "5 Ge (1 at 2.27, 2 at 2.36 and 2 at 2.37 Å) and 4 Ho at 3.11 Å", "Ge1": "1 Ni at 2.27 Å, 2 Ge at 2.47 Å and 6 Ho (4 at 3.09 and 2 at 3.21 Å)", "Ge2": "4 Ni (2 at 2.36 and 2 at 2.37 Å), 4 Ge at 2.88 Å and 4 Ho (2 at 3.10 and 2 at 3.14 Å)"}, "shortest_distances_of_other_pairs_Å": {"Ni–Ni": 3.75}, "lowest_mixture_of_other_formulas": [{"formula": "Ho4Ni3Ge8", "space_group": "Pmm2", "share_of_atoms": 0.75, "formation_energy_eV_per_atom": -0.727, "structure_is_by_analogy": true}, {"formula": "HoNi2Ge2", "space_group": "I4/mmm", "share_of_atoms": 0.25, "formation_energy_eV_per_atom": -0.716, "structure_is_from": "the Materials Project"}], "energy_above_that_mixture_meV_per_atom": -13}, "structure": {"cell": {"a": 4.05, "b": 16.658, "c": 4.107}, "sites": [["Ho", "4c", 0, 0.1082, 0.25], ["Ni", "4c", 0, 0.322, 0.25], ["Ge", "4c", 0, 0.4585, 0.25], ["Ge", "4c", 0, 0.7489, 0.25]], "relaxed_in": "r²SCAN", "before_relaxation": {"source": "a calculated one from the Materials Project", "space_group": "Cmcm", "cell": {"a": 4.06, "b": 16.75, "c": 4.08}, "sites": [["Ho", "4c", 0, 0.1082, 0.25], ["Ni", "4c", 0, 0.3223, 0.25], ["Ge", "4c", 0, 0.458, 0.25], ["Ge", "4c", 0, 0.7493, 0.25]]}}, "notes_on_the_results": {"notes": ["Another structure of this formula, one built by analogy in space group Immm, lies 2 meV per atom above the crystal, which counts as a tie, and has nearly the same volume.", "The relaxed crystal is itself among the listed phases, one from the Materials Project, and the Materials Project or the COD lists a sample in its space group.", "No lower state came from starting with parallel or opposed spins."]}, "run_times": {"relaxation_and_ground_state": ["The learned potential PET-OMat, first guess at the structure, which DFT may not use (8 atoms): 12 s on 4 vCPUs (AMD EPYC).", "Our DFT code, r²SCAN single point, 8 runs (8 atoms): from 12 s (288 k-points, light settings) to 30 s (280 k-points, spin-polarised, light settings) on 4 vCPUs (AMD EPYC), summing to 2.5 min.", "Our DFT code, r²SCAN single point, 4 runs (16 atoms, spin-polarised, light settings): from 16 s (140 k-points) to 29 s (144 k-points) on 16 vCPUs (AMD EPYC), summing to 79 s.", "Our DFT code, r²SCAN relaxation, 2 runs (8 atoms): 10 s (270 k-points, 5 steps) and 14 s (576 k-points, 4 steps) on 16 vCPUs (AMD EPYC).", "Our DFT code, r²SCAN single point with band energies (8 atoms, 320 k-points, bands at 281 k-points): 12 s on 16 vCPUs (AMD EPYC).", "Together these used 41 vCPU-minutes."]}}